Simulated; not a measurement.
{"formula": "Ni6InSb", "space_group": "Pmm2", "property": "Bader charges", "method": {"name": "r²SCAN, with Bader's analysis of the density", "program": "our DFT code", "known_error": "In our tests on over 100 crystals, our DFT code's and VASP's mean charges of an element differed by 0.01 e in the median, and by about 0.3 e at most, in perchlorates, where our DFT code's match a calculation with all the electrons."}, "notes": ["A Bader charge is not an oxidation state: in a salt it's usually smaller, and in an alloy it also counts how the atoms share the space.", "Our own script averages the atoms' charges, and gives any maximum of the density on a bond between two like atoms of a non-metal or metalloid to those atoms.", "Electrons between the atoms, as in an electride, count as an atom's unless the density has a maximum there.", "The values leave out spin–orbit coupling."], "caution": "The crystal's structure or ground state is in some doubt; see the notes after the results.", "values": {"mean_charges_e": {"Ni": -0.14, "In": 0.53, "Sb": 0.3}, "mean_basin_volumes_Å3": {"Ni": 11.6, "In": 14.4, "Sb": 16.4}}, "structure": {"cell": {"a": 4.225, "b": 5.29, "c": 4.486}, "sites": [["Ni", "1a", 0, 0, 0], ["Ni", "1d", 0.5, 0.5, 0.3951], ["Ni", "2g", 0, 0.247, 0.5224], ["Ni", "2h", 0.5, 0.2432, 0.8621], ["In", "1b", 0, 0.5, 0.0204], ["Sb", "1c", 0.5, 0, 0.3627]], "relaxed_in": "r²SCAN", "starting_structure": "a calculated one, made by putting other elements into a structure from the Materials Project or the Crystallography Open Database and relaxing it with the learned potential PET-OMat"}, "ground_state": {"method": "r²SCAN", "program": "our DFT code", "energy_above_hull_meV_per_atom": 40, "magnetic_order": "none"}, "notes_on_the_results": {"notes": ["The remaining notes are on the crystal's structure and ground state.", "Another structure of this formula, one from Alexandria in space group P4/mmm, lies 5 meV per atom below the crystal."]}, "run_times": {"this_property": ["Our DFT code, r²SCAN single point with Bader charges (8 atoms, 882 k-points): 85 s on 4 vCPUs (AMD EPYC)."]}}